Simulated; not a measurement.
{"formula": "Li2MnSiO4", "space_group": "Pnma", "property": "dielectric response", "method": {"name": "r²SCAN+U (U = 1.7 eV on Mn) finite displacements for the vibrations and the Born charges, by forces and Berry phases, and HSE06 perturbation theory for the electronic permittivity, at 0 K, in its magnetic order and averaged over that order's domains", "program": "dft", "known_error": "In our tests of this method on magnetic insulators in which HSE06 gave a value, most of them with a U, the electronic permittivity was typically 5% from the measured one (12 crystals, whose mean errors reached 10%), and the static one typically 7% (15, many measured at room temperature, whose mean errors reached 21%)."}, "notes": ["Perturbation theory here doesn't take r²SCAN with spin, so the electronic permittivity is HSE06's, on the same structure.", "The indices and the reflectance, at normal incidence, hold well below the gap and above the vibrations, and the polarisability is by Clausius and Mossotti's relation. A single permittivity is a mean over directions, and the single index and the reflectance follow from the mean electronic permittivity. The principal indices are listed lowest first, and the birefringence is their spread.", "Tensors have x along a and y in the plane of a and b, and a Born tensor is that of the atom at its site's listed position, with a row for each direction of the field. An element's sites are numbered in the structure's order.", "The listed frequencies are harmonic, at Γ and transverse, with each degenerate set given once. Stability away from Γ wasn't calculated.", "The remaining notes are on the crystal's structure and ground state.", "In our tests on oxides of divalent Mn or Ni, the gap in r²SCAN with a U was mostly too narrow, by up to 1.8 eV.", "r²SCAN+U can choose the wrong magnetic order, or give one to a crystal that really has none."], "structure": {"cell": {"a": 10.697, "b": 6.31, "c": 5.009}, "sites": [["Li", "8d", 0.0874, 0.001, 0.1797], ["Mn", "4c", 0.1644, 0.25, 0.6795], ["Si", "4c", 0.3391, 0.25, 0.172], ["O", "4c", 0.1916, 0.25, 0.2674], ["O", "4c", 0.343, 0.25, 0.8453], ["O", "8d", 0.0912, 0.538, 0.7865]], "relaxed_in": "r²SCAN+U (U = 1.7 eV on Mn)", "starting_structure": "a calculated one from the Materials Project"}, "values": {"static_permittivity": 6.43, "electronic_permittivity": 2.82, "ionic_permittivity": 3.61, "refractive_index": 1.68, "principal_refractive_indices": [1.649, 1.693, 1.694], "birefringence": 0.045, "reflectance_below_the_gap": 0.064, "electronic_polarisability_Å3_per_formula_unit": 7.61, "static_permittivity_tensor": [[5.8, 0, 0], [0, 6.15, 0], [0, 0, 7.34]], "electronic_permittivity_tensor": [[2.72, 0, 0], [0, 2.87, 0], [0, 0, 2.86]], "born_charges_e": [{"site": "Li", "mean": 1.03, "tensor": [[1.11, -0.01, 0.01], [-0.02, 0.95, 0.01], [0.02, -0.01, 1.05]]}, {"site": "Mn", "mean": 2.1, "tensor": [[1.78, 0, 0.02], [0, 2.33, 0], [0.19, 0, 2.19]]}, {"site": "Si", "mean": 2.93, "tensor": [[2.58, 0, 0.11], [0, 3.25, 0], [-0.3, 0, 2.95]]}, {"site": "O1", "mean": -1.76, "tensor": [[-1.85, 0, 0.27], [0, -1.41, 0], [0.39, 0, -2.03]]}, {"site": "O2", "mean": -1.76, "tensor": [[-1.63, 0, -0.19], [0, -1.39, 0], [-0.14, 0, -2.26]]}, {"site": "O3", "mean": -1.78, "tensor": [[-1.55, -0.15, 0.18], [-0.15, -2.34, 0.13], [0.08, 0.13, -1.47]]}], "infrared_active_frequencies_cm-1": [116, 152, 156, 198, 204, 233, 246, 269, 334, 357, 360, 374, 384, 405, 410, 413, 421, 441, 470, 485, 491, 502, 507, 516, 519, 527, 566, 647, 831, 837, 868, 881, 889, 905, 926], "permittivity_that_each_adds": [0.02, 0.11, 0.05, 0.16, 0.27, 0.11, 0.25, 0.01, 0.04, 0.0, 0.0, 0.11, 0.01, 0.0, 0.0, 0.67, 0.33, 0.09, 0.0, 0.12, 0.26, 0.0, 0.19, 0.0, 0.14, 0.1, 0.05, 0.0, 0.01, 0.0, 0.09, 0.06, 0.22, 0.09, 0.05], "other_optical_frequencies_cm-1": [79, 90, 104, 116, 127, 134, 151, 185, 190, 191, 207, 209, 217, 260, 263, 274, 279, 328, 335, 342, 350, 377, 382, 394, 404, 407, 407, 410, 411, 426, 440, 440, 441, 443, 450, 465, 467, 468, 475, 480, 510, 525, 529, 545, 549, 563, 563, 588, 593, 823, 835, 864, 889, 893, 893, 917, 923, 970], "highest_polar_longitudinal_frequency_cm-1": 1009}, "ground_state": {"method": "r²SCAN+U", "program": "dft", "energy_above_hull_meV_per_atom": 0, "magnetic_order": "antiferromagnetic"}, "notes_on_the_results": {"notes": ["Of the 3.61 that the ions add to the mean permittivity, 0.67 comes from the vibration at 413 cm⁻¹ (kinetic energy 76% Li and 23% O) and 0.33 from that at 421 cm⁻¹ (46% Li, 28% O and 17% Si). The lowest vibration that adds 0.1 or more is at 152 cm⁻¹ (54% O, 21% Si and 19% Mn), and adds 0.11. The polar vibrations' mean frequency, weighted by what each adds and taken over inverse squares, is 320 cm⁻¹.", "The lowest optical vibration's kinetic energy is 45% Mn, 35% O and 16% Si, and the highest one's 56% O and 43% Si.", "The structure's symmetry forbids piezoelectricity.", "For comparison, the crystal was relaxed again and calculated wholly in PBEsol, with a U of 3.9 eV on Mn. Its volume there is 0.5% larger. Its gap on the k-mesh is then 3.60 eV. That gives a mean electronic permittivity of 3.07 and a static one of 6.78, with the lowest vibration at 75 cm⁻¹. That relaxation, and any run in PBEsol with phonons or Berry phases, count in this record's times, but not in its values."]}, "run_times": {"this_property": ["r²SCAN+U finite-difference Γ-point phonons with their ground state (64 atoms, 16 k-points, spin-polarised): 21 min on 16 vCPUs (Intel Xeon).", "r²SCAN+U single point with Berry-phase polarisation, 49 runs (64 atoms, 3×3×3 k-mesh, spin-polarised): 15 to 80 s each on 16 vCPUs, summing to 29 min.", "HSE06 single point (64 atoms, 4 k-points, spin-polarised): 25 s on 16 vCPUs (AMD EPYC).", "HSE06 DFPT permittivity and Born charges with their ground state (64 atoms, 4 k-points, further k-points of its own for the field's response, spin-polarised): 3.7 min on 32 vCPUs (AMD EPYC).", "PBEsol+U single point, 2 runs (64 atoms, spin-polarised): 9 s (16 k-points) and 41 s (60 k-points) on 16 vCPUs.", "PBEsol+U relaxation (64 atoms, 16 k-points, spin-polarised, 5 steps): 20 s on 16 vCPUs (Intel Xeon).", "PBEsol+U single point with band energies, 2 runs (64 atoms, 60 k-points, spin-polarised): 20 s (bands at 10 k-points) and 2.4 min (bands at 59 k-points) on 16 vCPUs.", "PBEsol+U DFPT Γ-point phonons, permittivity and Born charges with their ground state (64 atoms, 16 k-points, further k-points of its own for the field's response, spin-polarised): 4.5 min on 16 vCPUs (AMD EPYC).", "Together these used 18 vCPU-hours."]}}